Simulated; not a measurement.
{"formula": "Ni6RhGa", "space_group": "C2/m", "property": "magnetic ground state among collinear orders", "method": {"name": "r²SCAN", "program": "dft", "known_error": "On metals of V to Ni other than oxides and halides in our tests, it told rightly whether a magnet has a net moment or is an antiferromagnet in 82 of 96, made strong magnets' net moments 14% too large on average, and gave moments to 13 of 22 that have no magnetic order. Its competing phases and elements may have used any of our builds. Put on one zero, their energies agreed within 0.13 meV per atom in nine of ten, but about one magnetic run in fifty ended in another state."}, "notes": ["The moments are spins alone, and a site's is that within a sphere whose radius is about 0.4 of its atom's shortest bond.", "A label such as Ni1 counts that element's sites, in the structure's order.", "Moments that are too large can reverse the polarisation's sign, as they do in iron.", "In our tests r²SCAN made most magnetic metals' net moments too large, a few by over half. A weak moment can be several times too large, and even a large one may not be real."], "caution": "Some of these results are doubtful; see the notes after them.", "structure": {"cell": {"a": 7.973, "b": 3.563, "c": 7.107, "beta": 116.56}, "sites": [["Ni", "4i", 0.2473, 0, 0.8716], ["Ni", "4i", 0.25, 0, 0.3766], ["Ni", "4i", 0.5, 0, 0.7485], ["Rh", "2a", 0, 0, 0], ["Ga", "2c", 0, 0, 0.5]], "relaxed_in": "r²SCAN", "starting_structure": "a calculated one from the Alexandria database"}, "values": {"magnetic_order": "ferromagnetic", "kind_of_order_is_decided_in_this_method": true, "net_moment_μB_per_formula_unit": 4.13, "magnetisation_T": 0.53, "site_moments_μB": {"Ni1": 0.72, "Ni2": 0.55, "Ni3": 0.61, "Rh": 0.78, "Ga": -0.03}, "spin_polarisation_at_fermi_level_percent": -62, "list_of_orders": [{"order": "parallel spins", "energy_meV_per_magnetic_atom": 0}, {"order": "spins opposed in all of the Ni2–Ni3 pairs at 2.50 Å, all of the Ni2–Ni2 pairs at 2.50 Å, none of the Ni1–Ni3 pairs at 2.51 Å and none of the Ni3–Ni3 pairs at 3.57 Å", "energy_meV_per_magnetic_atom": 13.9}, {"order": "spins opposed in none of the Ni2–Ni3 pairs at 2.50 Å, none of the Ni2–Ni2 pairs at 2.50 Å, all of the Ni1–Ni3 pairs at 2.51 Å and none of the Ni3–Ni3 pairs at 3.57 Å (0.3 to 0.5 μB on Ni and 0.4 μB on Rh)", "energy_meV_per_magnetic_atom": 28}]}, "ground_state": {"method": "r²SCAN", "program": "dft", "energy_above_hull_meV_per_atom": 72}, "notes_on_the_results": {"notes": ["By their coarse meshes of k-points, the list's energies can be several meV off.", "The polarisation is averaged over about 0.1 eV, and is negative since it favours the minority spin.", "This is the lowest state found from 36 collinear starts. The list's distances and energies, per Ni or Rh atom, are from rougher runs with fewer k-points, on the structure relaxed from parallel spins. With the two compared states relaxed and with the full k-points, the best other state lies 14.0 meV per Ni or Rh atom higher. The list leaves out further states, from +37 up.", "The ground state leaves out spin–orbit coupling, which is strong on Rh, and can change or remove the moments, and with them the order and any gap."]}}